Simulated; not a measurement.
{"material": "amorphous Y₀.₇Si₀.₃O₁.₆₅ on monolayer MoS₂", "family": "amorphous insulators on monolayer channels", "design": {"channel": "MoS2", "host": "Y", "guest": "Si", "share": 0.3, "nitrogen": 0}, "what": "one periodic stack of amorphous Y₀.₇Si₀.₃O₁.₆₅ and monolayer MoS₂, with two interfaces", "formula": "Mo12Y30H8O75S24Si13", "method": "A stack is periodic, with one perfect trigonal prismatic sheet of 12 formula units between the two faces of a film of the insulator. The film was melted and quenched alone by the learned potential PET-MAD, with every mass set to 25 u, and four hydrogens on each face, which extra anions balance (two H₂O in an oxide). Restraints kept it within 21 Å, the anions apart, and each hydrogen on an anion near its face. That potential, with D3's dispersion, laid the sheet on the film and set the stack's height. Then r²SCAN+rVV10 relaxed its atoms for up to about eight steps at Γ, and r²SCAN at one other k-point lined up the sheet and the film's middle by the potentials at their atoms. The insulator's edges are medians over 6 cells of the glass alone, which PET-MAD quenched and r²SCAN relaxed. They are from PBE0 with 1/ε∞ of exact exchange, in one snapshot of PET-MAD's zero-point and 300 K vibrations. The sheet is cut from the 2H crystal, as r²SCAN+rVV10 relaxes that. Its edges are the free sheet's in HSE06, each moved as spin–orbit coupling moves r²SCAN's. The code is our DFT code, but for the crystal, the spin–orbit shifts and the glass's ε∞, which are VASP's.", "check_against_measurements": {"summary": "This method failed its check, against 20 barriers for holes by photoemission on MoS₂ and WS₂ of one or more layers. A change of insulator was 1.31 eV off (root mean square), where 0.5 was allowed and predicting no change gives 1.28. The values were 1.0 eV off, and the worst, one each of TiO₂ and ZnO, 2.5 eV. Three changes of channel on silica were 0.95 eV off, against 0.57. Six conduction edges by internal photoemission were from 0.4 eV too low to 1.4 eV too high. These figures are from before hydrogen was tethered to the anions in the melt. The channel's gap, which the barrier for electrons subtracts, is unchecked, as are the density, the permittivity and the bonds.", "properties": {}}, "caveats": ["The barriers rest on the dipoles of the film's faces, which the potential and the assumed amount of hydrogen set, and the standard errors leave that out. The potential feels no long-range field, and nothing keeps a film unpolarised. So a stack's barriers are for the film's middle, between faces whose own can differ by 2 eV. An insulator that is grown on a sheet may meet it quite differently, and its screening of the sheet's gap isn't included.", "A stack has a gap if r²SCAN gives it over 0.3 eV at its one k-point. The others are averaged in, and the mean is unsound if they are the majority.", "By our own rule, a cell is partly crystallised if its cations' strongest Bragg peak is over half a perfect crystal's. Glassy ones have 0.15 to 0.4 of it, and some lie between.", "The hybrid's gaps of these glasses can miss those of real films by about 2 eV either way. Silica's is 9.9 eV against a measured 8.9 (Afanas'ev and Stesmans, 2000).", "The quick quench leaves defects in some films, such as molecules of water, or silicon with under four anions."], "this_stack": {"electron_barrier_ev": 3.051, "hole_barrier_ev": 1.411, "r2scan_gap_at_one_k_point_ev": 2.039}, "mean_of_all_stacks": {"electron_barrier_ev": 3.145, "hole_barrier_ev": 1.318, "percent_with_a_gap": 100.0}, "partly_crystallised": false, "strongest_bragg_peak_of_the_cations": 0.212, "closest_pair_across_without_hydrogen": {"atoms": "S–O", "angstrom": 3.02}, "hydrogens_on_no_anion": 0, "quench_ps": 14.7, "structure_from_learned_potential": {"lattice_angstrom": [[11.0, 0.0, 0.0], [-5.5, 9.526, 0.0], [0.0, 0.0, 24.452]], "sites_fractional": [["Mo", 0.1928, 0.6937, 0.0687], ["S", 0.8594, 0.3596, 0.0042], ["S", 0.8572, 0.3605, 0.1314], ["Mo", 0.3582, 0.0265, 0.0685], ["S", 0.0274, 0.6963, 0.0055], ["S", 0.0255, 0.6937, 0.1318], ["Mo", 0.1914, 0.1925, 0.0691], ["S", 0.86, 0.8611, 0.0038], ["S", 0.8571, 0.859, 0.1315], ["Mo", 0.359, 0.5275, 0.0687], ["S", 0.0257, 0.1932, 0.005], ["S", 0.0236, 0.1926, 0.1323], ["Mo", 0.5248, 0.8593, 0.0682], ["S", 0.192, 0.5265, 0.005], ["S", 0.192, 0.5267, 0.1322], ["Mo", 0.525, 0.3591, 0.0676], ["S", 0.1919, 0.0275, 0.0055], ["S", 0.1922, 0.0264, 0.1325], ["Mo", 0.6918, 0.6947, 0.0668], ["S", 0.3569, 0.3602, 0.0055], ["S", 0.359, 0.3606, 0.1322], ["Mo", 0.8577, 0.0261, 0.068], ["S", 0.5236, 0.6931, 0.0043], ["S", 0.5264, 0.6935, 0.1317], ["Mo", 0.691, 0.1929, 0.0677], ["S", 0.3581, 0.8598, 0.0046], ["S", 0.3594, 0.8606, 0.1321], ["Mo", 0.86, 0.5273, 0.0671], ["S", 0.5238, 0.1912, 0.0043], ["S", 0.5256, 0.1936, 0.1316], ["Mo", 0.0256, 0.8611, 0.0687], ["S", 0.692, 0.5265, 0.0035], ["S", 0.6949, 0.5301, 0.1289], ["Mo", 0.025, 0.3597, 0.0684], ["S", 0.6912, 0.0259, 0.0044], ["S", 0.6908, 0.027, 0.1314], ["Si", 0.3198, 0.7769, 0.6888], ["O", 0.1564, 0.6594, 0.6761], ["O", 0.1694, 0.7939, 0.5421], ["Y", 0.8345, 0.8718, 0.5336], ["Y", 0.8889, 0.6633, 0.7284], ["O", 0.5813, 0.4435, 0.2384], ["O", 0.6542, 0.8999, 0.5608], ["O", 0.4713, 0.1873, 0.2821], ["O", 0.8824, 0.7005, 0.549], ["O", 0.5353, 0.2126, 0.6469], ["Y", 0.6823, 0.0061, 0.3287], ["Y", 0.4587, 0.6923, 0.5607], ["O", 0.0428, 0.8457, 0.6552], ["O", 0.7878, 0.7726, 0.6731], ["O", 0.3582, 0.2202, 0.8873], ["Si", 0.4404, 0.6369, 0.342], ["O", 0.8314, 0.0285, 0.8154], ["O", 0.3161, 0.0021, 0.477], ["O", 0.1445, 0.5597, 0.8232], ["O", 0.7279, 0.247, 0.3722], ["Y", 0.6155, 0.5255, 0.4313], ["Y", 0.0521, 0.8177, 0.4723], ["O", 0.065, 0.9525, 0.3849], ["O", 0.7837, 0.2076, 0.6657], ["Y", 0.7157, 0.3677, 0.2882], ["Y", 0.0407, 0.7362, 0.3234], ["O", 0.263, 0.5102, 0.5922], ["O", 0.3149, 0.4569, 0.7373], ["O", 0.1267, 0.3098, 0.5211], ["O", 0.1359, 0.9283, 0.8791], ["O", 0.6928, 0.1557, 0.5654], ["Si", 0.3184, 0.9372, 0.537], ["O", 0.9173, 0.4964, 0.3419], ["Si", 0.38, 0.0425, 0.3163], ["O", 0.0046, 0.6355, 0.8865], ["Si", 0.1879, 0.1171, 0.3708], ["O", 0.3561, 0.9381, 0.679], ["Y", 0.5711, 0.7047, 0.702], ["Y", 0.4103, 0.3563, 0.3058], ["O", 0.9306, 0.256, 0.8874], ["Si", 0.9589, 0.1845, 0.8369], ["Y", 0.9875, 0.1867, 0.4463], ["Si", 0.6434, 0.6101, 0.8034], ["O", 0.2779, 0.1786, 0.6588], ["Y", 0.4983, 0.163, 0.8398], ["O", 0.9808, 0.3776, 0.4225], ["O", 0.4273, 0.3277, 0.5785], ["O", 0.4854, 0.0036, 0.3487], ["O", 0.43, 0.9414, 0.8478], ["O", 0.7216, 0.8965, 0.2559], ["Y", 0.5734, 0.0176, 0.6383], ["O", 0.0953, 0.1635, 0.8367], ["O", 0.7469, 0.1818, 0.2657], ["Y", 0.1858, 0.5817, 0.4129], ["O", 0.0173, 0.4587, 0.5591], ["O", 0.2369, 0.9133, 0.2943], ["O", 0.5171, 0.5742, 0.6294], ["Y", 0.705, 0.3259, 0.7111], ["O", 0.3368, 0.114, 0.3712], ["O", 0.7779, 0.4536, 0.4399], ["Y", 0.921, 0.2358, 0.594], ["O", 0.8618, 0.0151, 0.3826], ["O", 0.4407, 0.9105, 0.5559], ["O", 0.6611, 0.942, 0.7087], ["O", 0.3206, 0.0629, 0.575], ["Y", 0.6561, 0.5282, 0.5853], ["O", 0.4472, 0.5665, 0.2834], ["Y", 0.2055, 0.7765, 0.8385], ["O", 0.1016, 0.7166, 0.4075], ["O", 0.8328, 0.7878, 0.4395], ["O", 0.8952, 0.4792, 0.7567], ["O", 0.6943, 0.3266, 0.8803], ["O", 0.1855, 0.1899, 0.3155], ["O", 0.608, 0.6358, 0.5191], ["O", 0.8475, 0.0906, 0.5128], ["Y", 0.5271, 0.1499, 0.4269], ["O", 0.4324, 0.7641, 0.6487], ["Y", 0.3223, 0.3321, 0.8137], ["O", 0.1897, 0.2107, 0.4223], ["O", 0.0925, 0.83, 0.7737], ["O", 0.6243, 0.4707, 0.3419], ["Y", 0.2775, 0.198, 0.5034], ["O", 0.6485, 0.5447, 0.7422], ["Y", 0.5833, 0.9285, 0.7942], ["O", 0.9253, 0.0132, 0.6182], ["Y", 0.0138, 0.6491, 0.6028], ["O", 0.9786, 0.2866, 0.7836], ["O", 0.6395, 0.1598, 0.7744], ["O", 0.0518, 0.0086, 0.5009], ["Si", 0.164, 0.4688, 0.5392], ["O", 0.481, 0.3102, 0.4616], ["O", 0.8605, 0.7813, 0.3325], ["Si", 0.6771, 0.0365, 0.5228], ["O", 0.8126, 0.5212, 0.648], ["Y", 0.917, 0.4285, 0.8471], ["Y", 0.8833, 0.1246, 0.7197], ["O", 0.8132, 0.7041, 0.8163], ["Y", 0.1288, 0.4925, 0.7414], ["O", 0.9958, 0.9961, 0.7226], ["O", 0.3557, 0.758, 0.7515], ["O", 0.2639, 0.5905, 0.4961], ["O", 0.598, 0.7739, 0.3464], ["O", 0.4186, 0.5204, 0.389], ["O", 0.611, 0.0284, 0.4642], ["Si", 0.3989, 0.1952, 0.6167], ["O", 0.3566, 0.1749, 0.7765], ["Si", 0.8516, 0.3996, 0.3971], ["O", 0.5338, 0.4851, 0.8412], ["Y", 0.2918, 0.3853, 0.654], ["O", 0.8675, 0.6146, 0.255], ["Si", 0.8877, 0.8822, 0.3842], ["O", 0.3115, 0.6664, 0.3441], ["Y", 0.2247, 0.0095, 0.7187], ["Si", 0.9392, 0.9117, 0.6627], ["Y", 0.6827, 0.676, 0.2754], ["O", 0.5947, 0.7277, 0.793], ["Y", 0.9829, 0.9244, 0.8218], ["O", 0.0632, 0.3044, 0.6687], ["H", 0.7697, 0.949, 0.2238], ["H", 0.8922, 0.6216, 0.2168], ["H", 0.7436, 0.1537, 0.2282], ["H", 0.5475, 0.4117, 0.202], ["H", 0.1997, 0.022, 0.893], ["H", 0.395, 0.2796, 0.9189], ["H", 0.9563, 0.6766, 0.9043], ["H", 0.68, 0.3602, 0.9147]]}, "structure_after_r2scan": {"lattice_angstrom": [[11.0, 0.0, 0.0], [-5.5, 9.526, 0.0], [0.0, 0.0, 24.452]], "sites_fractional": [["Mo", 0.218, 0.7518, 0.0641], ["S", 0.8848, 0.4181, 0.9996], ["S", 0.8847, 0.4183, 0.1276], ["Mo", 0.3835, 0.0843, 0.0643], ["S", 0.0521, 0.7536, 0.0009], ["S", 0.0514, 0.7514, 0.1282], ["Mo", 0.2178, 0.2515, 0.0644], ["S", 0.8865, 0.9196, 0.9991], ["S", 0.883, 0.9186, 0.1271], ["Mo", 0.3847, 0.5855, 0.0633], ["S", 0.0529, 0.2523, 0.9997], ["S", 0.0505, 0.2516, 0.1276], ["Mo", 0.5512, 0.9187, 0.0634], ["S", 0.2176, 0.5856, 0.9995], ["S", 0.2184, 0.5848, 0.1275], ["Mo", 0.5514, 0.4186, 0.0635], ["S", 0.2165, 0.0841, 0.001], ["S", 0.2179, 0.0852, 0.1287], ["Mo", 0.7178, 0.7527, 0.0625], ["S", 0.3838, 0.4176, 0.9998], ["S", 0.385, 0.4194, 0.1275], ["Mo", 0.8849, 0.086, 0.0631], ["S", 0.5506, 0.7524, 0.999], ["S", 0.5514, 0.7518, 0.1269], ["Mo", 0.7184, 0.2517, 0.0635], ["S", 0.3837, 0.9187, 0.9998], ["S", 0.385, 0.918, 0.1279], ["Mo", 0.8853, 0.5854, 0.0635], ["S", 0.5504, 0.2503, 0.0004], ["S", 0.5516, 0.2513, 0.1272], ["Mo", 0.0512, 0.9187, 0.0647], ["S", 0.7185, 0.5848, 0.999], ["S", 0.7189, 0.588, 0.1263], ["Mo", 0.0515, 0.4184, 0.0635], ["S", 0.7179, 0.0854, 0.9992], ["S", 0.7183, 0.0851, 0.1272], ["Si", 0.3147, 0.7517, 0.6888], ["O", 0.1501, 0.6374, 0.6764], ["O", 0.1515, 0.7643, 0.5398], ["Y", 0.8432, 0.8624, 0.5388], ["Y", 0.8758, 0.6389, 0.7315], ["O", 0.5853, 0.4342, 0.2378], ["O", 0.6489, 0.8781, 0.557], ["O", 0.4694, 0.1814, 0.284], ["O", 0.8617, 0.671, 0.5531], ["O", 0.5252, 0.1875, 0.6454], ["Y", 0.6739, 0.98, 0.3283], ["Y", 0.4501, 0.6693, 0.5607], ["O", 0.0326, 0.8236, 0.6591], ["O", 0.7814, 0.7566, 0.6818], ["O", 0.3545, 0.2024, 0.8895], ["Si", 0.4262, 0.6224, 0.3374], ["O", 0.8221, 0.0069, 0.8161], ["O", 0.3249, 0.993, 0.4813], ["O", 0.1308, 0.5418, 0.8257], ["O", 0.7173, 0.2769, 0.3861], ["Y", 0.5979, 0.5145, 0.4335], ["Y", 0.0072, 0.7521, 0.4728], ["O", 0.0572, 0.9367, 0.3843], ["O", 0.7725, 0.1839, 0.6652], ["Y", 0.7127, 0.3617, 0.2955], ["Y", 0.0427, 0.734, 0.3246], ["O", 0.2552, 0.4846, 0.5925], ["O", 0.304, 0.4292, 0.7396], ["O", 0.1132, 0.2908, 0.52], ["O", 0.1237, 0.9105, 0.8831], ["O", 0.687, 0.1325, 0.5628], ["Si", 0.3022, 0.9079, 0.5383], ["O", 0.9162, 0.4975, 0.3428], ["Si", 0.3785, 0.0353, 0.3175], ["O", 0.9864, 0.6107, 0.8906], ["Si", 0.1793, 0.1017, 0.3721], ["O", 0.3529, 0.9146, 0.6835], ["Y", 0.5589, 0.6799, 0.7041], ["Y", 0.402, 0.3422, 0.3033], ["O", 0.9057, 0.2298, 0.8882], ["Si", 0.9461, 0.1631, 0.8389], ["Y", 0.9772, 0.1875, 0.4441], ["Si", 0.6335, 0.59, 0.8069], ["O", 0.27, 0.1545, 0.6631], ["Y", 0.4916, 0.1425, 0.84], ["O", 0.9803, 0.3866, 0.4258], ["O", 0.4058, 0.2933, 0.5787], ["O", 0.4893, 0.0012, 0.3487], ["O", 0.4152, 0.9194, 0.8463], ["O", 0.719, 0.8815, 0.2551], ["Y", 0.5639, 0.9929, 0.6361], ["O", 0.0843, 0.145, 0.8425], ["O", 0.753, 0.1783, 0.2764], ["Y", 0.1982, 0.5778, 0.4121], ["O", 0.0102, 0.4417, 0.5611], ["O", 0.2387, 0.9075, 0.2932], ["O", 0.5105, 0.5482, 0.6313], ["Y", 0.6955, 0.3035, 0.7101], ["O", 0.3289, 0.099, 0.3728], ["O", 0.8226, 0.5189, 0.4435], ["Y", 0.9157, 0.2193, 0.5952], ["O", 0.8578, 0.0069, 0.3815], ["O", 0.4234, 0.8782, 0.5573], ["O", 0.6492, 0.9204, 0.7094], ["O", 0.299, 0.0245, 0.5807], ["Y", 0.6394, 0.4962, 0.5839], ["O", 0.4386, 0.5509, 0.2803], ["Y", 0.1889, 0.7558, 0.8442], ["O", 0.1119, 0.7111, 0.4068], ["O", 0.8201, 0.7851, 0.4431], ["O", 0.8859, 0.4549, 0.7568], ["O", 0.6817, 0.3282, 0.8781], ["O", 0.1803, 0.1777, 0.3169], ["O", 0.5844, 0.5979, 0.5179], ["O", 0.8517, 0.0742, 0.5126], ["Y", 0.5156, 0.1267, 0.4299], ["O", 0.4265, 0.7411, 0.6476], ["Y", 0.3121, 0.3101, 0.8157], ["O", 0.1726, 0.1888, 0.4245], ["O", 0.0807, 0.8061, 0.7774], ["O", 0.6122, 0.4667, 0.3422], ["Y", 0.2641, 0.1644, 0.5035], ["O", 0.6377, 0.5212, 0.7466], ["Y", 0.5715, 0.9049, 0.7941], ["O", 0.9155, 0.9915, 0.6227], ["Y", 0.0023, 0.6283, 0.6057], ["O", 0.9725, 0.2667, 0.7856], ["O", 0.6359, 0.141, 0.7766], ["O", 0.0532, 0.9681, 0.5063], ["Si", 0.156, 0.4501, 0.5398], ["O", 0.482, 0.2977, 0.4616], ["O", 0.85, 0.7655, 0.3365], ["Si", 0.6799, 0.017, 0.5199], ["O", 0.7997, 0.4982, 0.6505], ["Y", 0.9016, 0.4064, 0.8467], ["Y", 0.8724, 0.1045, 0.721], ["O", 0.8033, 0.6829, 0.8204], ["Y", 0.1247, 0.4751, 0.7439], ["O", 0.9939, 0.9823, 0.7265], ["O", 0.3521, 0.7224, 0.7498], ["O", 0.258, 0.573, 0.4974], ["O", 0.5861, 0.7543, 0.345], ["O", 0.3939, 0.5104, 0.3879], ["O", 0.6178, 0.0116, 0.4606], ["Si", 0.3826, 0.1642, 0.6181], ["O", 0.3447, 0.1498, 0.7799], ["Si", 0.859, 0.4242, 0.4028], ["O", 0.5234, 0.467, 0.8459], ["Y", 0.2817, 0.3602, 0.6553], ["O", 0.8667, 0.6113, 0.2562], ["Si", 0.8815, 0.8721, 0.3867], ["O", 0.3036, 0.6607, 0.3371], ["Y", 0.2171, 0.9831, 0.7216], ["Si", 0.9317, 0.8923, 0.6681], ["Y", 0.6786, 0.6593, 0.2779], ["O", 0.5859, 0.7072, 0.7953], ["Y", 0.9722, 0.906, 0.8234], ["O", 0.0534, 0.2836, 0.67], ["H", 0.7734, 0.9355, 0.2242], ["H", 0.883, 0.6089, 0.2176], ["H", 0.7916, 0.1751, 0.2415], ["H", 0.5632, 0.3991, 0.201], ["H", 0.1894, 0.0054, 0.8955], ["H", 0.4024, 0.272, 0.9174], ["H", 0.9279, 0.647, 0.9031], ["H", 0.6529, 0.3942, 0.8901]]}, "definitions": "The barrier for holes is the channel's valence edge less the insulator's, and that for electrons is the insulator's conduction edge less the channel's. By our own rule, the glass's valence edge passes over one filled level for every 20 anions, which in oxides usually puts it 0.2 to 0.7 eV under the highest, and with nitrogen can put it further. Its conduction edge passes over up to as many empty levels that are spread over fewer than ten atoms.", "run_times": ["r²SCAN and HSE06 on the channel in our DFT code, 2 runs (3 to 12 atoms): 8 to 30 s each on 16 vCPUs (AMD EPYC, Intel Xeon).", "melt, quench and vibrations of the glass with PET-MAD, 6 runs (106 atoms): 1,943 to 2,225 s each on 4 vCPUs (AMD EPYC).", "r²SCAN relaxation of the glass in our DFT code, 6 runs (106 atoms): 108 to 1,017 s each on 16 vCPUs (AMD EPYC, Intel Xeon).", "levels of the glass in our DFT code, once with HSE06 and twice with dielectric-dependent PBE0, 6 runs (106 atoms): 289 to 596 s each on 16 vCPUs (AMD EPYC, Intel Xeon).", "melt and quench of the film with PET-MAD, 16 runs (126 atoms): 1,366 to 2,150 s each on 4 vCPUs (AMD EPYC).", "relaxation of the sheet on the film with PET-MAD and D3, 16 runs (162 atoms): 492 to 650 s each on 4 vCPUs (AMD EPYC).", "r²SCAN+rVV10 relaxation of the stack in our DFT code, 16 runs (162 atoms): 65 to 199 s each on 16 vCPUs (AMD EPYC, Intel Xeon)."]}